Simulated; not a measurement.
{"material": "amorphous Al₆₈Sr₃₂ oxide", "family": "silicate glasses and oxynitrides", "design": {"base": "Al", "second": "Sr", "second_percent": 32, "third": null, "third_percent": 0, "fourth": null, "fourth_percent": 0, "nitrogen": 0}, "nominal_atomic_percent": {"Al": 29.06, "O": 57.26, "Sr": 13.68}, "method": "The learned potential PET-MAD-S 1.6 cooled 6 melts of about 102 atoms (starting temperature 3500 to 3900 K) at 77 to 87 K/ps, with its pressure corrected to DFT's, to 45% of their starting temperature, and then to 300 K in a few ps. r²SCAN+rVV10 then relaxed each glass's atoms and volume at 0 K. Springs kept the hot anions from pairing. So fast a quench leaves more disorder than a real glass has, and the composition may really crystallise or unmix. VASP then calculated the cells in r²SCAN+rVV10 at one k-point, without spin. A cell counts as relaxed if no force is over 0.15 eV/Å. A learned potential proposes how the ions follow a strain or a field, and directions in which it slides are pinned. That can leave one cell's modulus a fifth too high. The moduli are Voigt's averages, an upper bound. Neighbours are counted within 1.32 times the cation's usual distance to its three nearest anions, and their means are over the cations. The mean bond length averages each kind of bond's median. The formation energy is from the elements' crystals and molecules, whose runs had their own cutoff and k-meshes, with no correction. The electrons' responses are plain r²SCAN's. The spectrum is of independent electrons on a finer mesh, with the empty bands raised by HSE06's shift. Tauc's line is fitted where α is 30,000 to 200,000 per cm, and no gap is given where it ends well below the cells' lowest transitions. The index is at 633 nm, from ε∞ in a finite field, with that spectrum's dispersion.", "check_against_measurements": {"summary": "Against measurements on dense films and bulk glasses of oxides and oxynitrides, this method's mean error, and its root-mean-square error in a change, were: density 1% low and 5% (45 cases); Young's modulus 18% low and 21% (29 cases); index 1% high and 3% (34 cases); dielectric constant κ 3% low and 37% (76 cases); Tauc gap 13% low and 23% (31 cases, and 1 with no value). Over amorphous materials of all sorts, they were 1% high and 2% for 50 bond lengths, and 1% high and 13% for 53 coordination numbers. No formation energy or thermal conductivity was compared.", "properties": {"density": {"bar": "met", "least_change_taken_as_resolved": "12%"}, "Young's modulus": {"bar": "missed, with an error in a change of 21% (23% among films), against a bar of 11% and 64% for predicting no change", "least_change_taken_as_resolved": "26%"}, "refractive index": {"bar": "missed, with an error in a change of 4.1% among films, against a bar of 3.5% and 19% for predicting no change", "least_change_taken_as_resolved": "7%"}, "dielectric constant κ": {"bar": "missed, with an error in a change of 37% (45% among films), against a bar of 15% and 90% for predicting no change", "least_change_taken_as_resolved": "57%"}, "Tauc gap": {"bar": "missed, with an error in a change of 23%, against a bar of 9% and 39% for predicting no change", "least_change_taken_as_resolved": "26%"}, "mean bond length": {"bar": "missed, with an error in a change of 2.7% among films, against a bar of 2% and 22% for predicting no change", "least_change_taken_as_resolved": "4%"}, "mean coordination number": {"bar": "missed, with an error in a change of 13% (15% among films), against a bar of 10% and 69% for predicting no change", "least_change_taken_as_resolved": "17%"}}}, "density_g_per_cm3": {"mean": 3.472, "standard_error": 0.022, "cells": 6}, "youngs_modulus_gpa": {"mean": 87.463, "standard_error": 2.093, "cells": 6}, "refractive_index": {"mean": 1.671, "standard_error": 0.004, "cells": 4}, "static_dielectric_constant": {"mean": 9.674, "standard_error": 0.308, "cells": 4}, "tauc_gap_ev": {"mean": 5.073, "standard_error": 0.076, "cells": 4}, "mean_coordination": {"mean": 4.897, "standard_error": 0.072, "cells": 6}, "mean_bond_length_angstrom": {"mean": 2.119, "standard_error": 0.013, "cells": 6}, "formation_energy_ev_per_atom": {"mean": -3.253, "standard_error": 0.004, "cells": 6}, "reuss_lower_bound_on_youngs_modulus_gpa": 80.069, "neighbours": {"Al": {"O": {"number": 4.101, "median_distance_angstrom": 1.767}}, "O": {"Al": {"number": 2.08, "median_distance_angstrom": 1.767}, "Sr": {"number": 1.575, "median_distance_angstrom": 2.583}}, "Sr": {"O": {"number": 6.583, "median_distance_angstrom": 2.583}}}, "spectrum": {"note": "Near and below the gap it includes the defect states that so fast a quench leaves.", "photon_energy_ev": [4.1, 4.6, 5.1, 5.6, 6.1, 6.6, 7.1, 7.6, 8.1], "epsilon_2": [0.0, 0.004, 0.027, 0.087, 0.225, 0.434, 0.663, 0.944, 1.289]}, "notes_on_the_results": {"remarks": ["HSE06's highest filled and lowest empty levels at Γ, which may be a defect's, lie 4.36, 4.93, 4.58, 4.75 eV apart in the cells. It puts the six levels on each side of the gap 1.09 eV further apart, on average, than r²SCAN does.", "Tauc's line is fitted to the cells' mean r²SCAN spectrum of independent electrons, raised by that much, where α is 30,000 to 200,000 cm⁻¹. α first reaches 10,000 cm⁻¹ at 5.50 eV and 100,000 cm⁻¹ at 6.90 eV.", "The cells' own indices are 1.683, 1.669, 1.670, 1.662, and those cells' mean density is 3.464 g/cm³."]}, "run_times": ["melt and quench on the learned potential PET-MAD-S 1.6 (with VASP's single points, to correct its pressure), 6 runs (98 to 103 atoms): 6,741 to 10,944 s each on 4 vCPUs (AMD EPYC).", "r²SCAN+rVV10 relaxation in VASP, 6 runs (98 to 103 atoms): 309 to 832 s each on 16 vCPUs (AMD EPYC, Intel Xeon).", "r²SCAN response to a field in VASP, 4 runs (103 atoms): 737 to 1,138 s each on 16 vCPUs (AMD EPYC, Intel Xeon).", "r²SCAN+rVV10 force constants in VASP, 4 runs (103 atoms): 472 to 678 s each on 16 vCPUs (AMD EPYC, Intel Xeon).", "r²SCAN+rVV10 elastic constants in VASP, 6 runs (98 to 103 atoms): 952 to 1,231 s each on 16 vCPUs (AMD EPYC, Intel Xeon).", "HSE06 levels in VASP, 4 runs (103 atoms): 147 to 329 s each on 16 vCPUs (AMD EPYC, Intel Xeon).", "r²SCAN optical spectrum in VASP, 4 runs (103 atoms): 667 to 944 s each on 16 vCPUs (AMD EPYC, Intel Xeon)."]}